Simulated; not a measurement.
{"formula": "BaScPd", "space_group": "P4/nmm", "property": "orbital make-up of the electronic states", "method": {"name": "r²SCAN, with Löwdin's projections of the states", "program": "our DFT code", "known_error": "In our tests on 61 crystals, our DFT code and VASP agreed within 0.05 eV on a centre and 1 point on a share nine times in ten, but another choice of orbitals often changes a share by 10 to 60% of itself, and typically moves a centre by 0.1 eV, or by 0.3 for an early metal's d and 0.7 for a metal's p."}, "notes": ["Our DFT code projects the states on free atoms' orbitals, made orthogonal by Löwdin's method, and our own script averages over energy, so counts and shares are approximate.", "A shell's centre is the mean energy of the middle 80% of its filled states, over all its element's atoms, and its marks are the means around their 10% and 90% points. Its count includes its share of the bonds, so a formally empty shell has one too.", "Energies are from the Fermi level, and states are counted down to −12 eV, or −17 for Ba 5p and Sc 3d. A shell may have gaps between its marks, so its centre is a mean and needn't be a level. Weight in a distant band can pull a mark far out, and the centre too.", "Densities of states are of both spins, and are converged to about 5%, except beside narrow peaks and in dips. Those at the Fermi level are averaged over about 0.1 eV, so beside a steep edge they take in its tail.", "The rest of the states lies in shells that aren't named, such as most elements' outer s, or in no orbital, as between the atoms. Most metals' empty p shells aren't projected on, so their neighbours' counts and shares take in part of that weight.", "The empty d shell of Ba is projected on for the shares, and not for the counts.", "The d shells of Ba and Sc are wide enough to take in part of the neighbours' states, so their weight in the filled states and at the Fermi level can be too high.", "These states are calculated without spin–orbit coupling, which would split Ba 5p."], "values": {"filled_shells": {"Ba 5p": {"electrons_per_atom": 6.0, "centre_eV": -14.55, "lower_mark_eV": -14.7, "upper_mark_eV": -14.4}, "Sc 3d": {"electrons_per_atom": 1.8, "centre_eV": -2.07, "lower_mark_eV": -3.9, "upper_mark_eV": -0.3}, "Pd 4d": {"electrons_per_atom": 9.4, "centre_eV": -3.68, "lower_mark_eV": -4.0, "upper_mark_eV": -3.4}}, "states_at_the_fermi_level_per_eV_per_atom": 0.68, "mean_states_per_eV_per_atom_in_ranges_from_the_fermi_level": {"−1.5 to 0 eV": 0.62, "−0.3 to 0 eV": 0.62, "0 to 0.3 eV": 1.48, "0 to 1.5 eV": 1.6}, "shares_at_the_fermi_level_percent": {"Sc 3d": 43, "Ba 5d": 33, "Pd 4d": 5, "the rest": 20}, "states_at_the_fermi_level_per_eV_per_atom_of_its_element": {"Ba 5d": 0.67, "Sc 3d": 0.87, "Pd 4d": 0.094}}, "structure": {"origin_choice": 2, "cell": {"a": 4.504, "c": 9.845}, "sites": [["Ba", "2c", 0.25, 0.25, 0.3183], ["Sc", "2a", 0.75, 0.25, 0], ["Pd", "2c", 0.25, 0.25, 0.8441]], "relaxed_in": "r²SCAN", "starting_structure": "a calculated one from the Alexandria database"}, "ground_state": {"method": "r²SCAN", "program": "our DFT code", "energy_above_hull_meV_per_atom": null, "magnetic_order": "antiferromagnetic"}, "notes_on_the_results": {"notes": ["Within 1.5 eV of the Fermi level the density of states, per eV and atom and averaged over about 0.1 eV, is highest (2.14) at +0.80 eV.", "The remaining notes are on the crystal's structure and ground state.", "The spin density's absolute value adds up to 0.35 μB per formula unit, and the moments within atomic spheres, without their signs, to 0.02. Before it's relaxed, this state lies 1.2 meV per atom below the one without spin, and 1.3 on a finer k-mesh. Another pattern of the spins is too close in energy to rank, so the pattern is in doubt, and with it the bands near the Fermi level. DFT often gives a metal weak moments that the real one lacks, so this one's may not be real.", "The energy above the hull has no value, since the competing phases weren't searched for spins that no one atom holds, which could lower them too."]}, "run_times": {"this_property": ["Our DFT code, r²SCAN single point with density of states, 2 runs (6 atoms, 256 k-points, 1,575-point k-mesh for the density of states, spin-polarised): 2.9 to 3.0 min each on 4 vCPUs (Intel Xeon).", "Our DFT code, r²SCAN single point with density of states, 2 runs (6 atoms, 256 k-points, 1,575-point k-mesh for the density of states, spin-polarised): 1.9 to 2.0 min each on 16 vCPUs (Intel Xeon).", "Together these used 85 vCPU-minutes.", "Of these, the runs added for the analysis of the shells (methods run: r²SCAN) used 41 vCPU-minutes.", "Of these, the runs added for the analysis of the Fermi level (methods run: r²SCAN) used 44 vCPU-minutes.", "A calculation may also rest on runs that weren't added for it."]}}